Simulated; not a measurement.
{"formula": "K3Ca2SnCl9", "space_group": "P-3m1", "property": "Bader charges", "method": {"name": "r²SCAN+rVV10, with Bader's analysis of the density", "program": "our DFT code", "known_error": "In our tests on over 100 crystals, our DFT code's and VASP's mean charges of an element differed by 0.01 e in the median, and by about 0.3 e at most, in perchlorates, where our DFT code's match a calculation with all the electrons."}, "notes": ["A Bader charge is not an oxidation state: in a salt it's usually smaller, and in an alloy it also counts how the atoms share the space.", "Our own script averages the atoms' charges, and gives any maximum of the density on a bond between two like atoms of a non-metal or metalloid to those atoms.", "The values leave out spin–orbit coupling.", "The remaining notes are on the crystal's structure and ground state.", "The gap of a halide in r²SCAN+rVV10 is typically 25 to 35% too narrow, by our tests."], "caution": "The crystal's structure or ground state is in some doubt; see the notes after the results.", "structure": {"cell": {"a": 7.527, "c": 9.617}, "sites": [["K", "1a", 0, 0, 0], ["K", "2d", "1/3", "2/3", 0.271], ["Ca", "2d", "1/3", "2/3", 0.8341], ["Sn", "1b", 0, 0, 0.5], ["Cl", "3e", 0.5, 0, 0], ["Cl", "6i", 0.1624, 0.8376, 0.6868]], "relaxed_in": "r²SCAN+rVV10", "starting_structure": "a calculated one from the Alexandria database"}, "values": {"mean_charges_e": {"K": 0.91, "Ca": 1.57, "Sn": 1.38, "Cl": -0.81}, "mean_basin_volumes_Å3": {"K": 25.2, "Ca": 12.4, "Sn": 21.4, "Cl": 36.5}}, "ground_state": {"method": "r²SCAN+rVV10", "program": "our DFT code", "energy_above_hull_meV_per_atom": 92, "magnetic_order": "none"}, "notes_on_the_results": {"notes": ["The basins leave out 5% of the cell, where the density is under 0.001 electrons per bohr³.", "The remaining notes are on the crystal's structure and ground state.", "The crystal's relaxation moved far from the starting structure."]}, "run_times": {"this_property": ["Our DFT code, r²SCAN+rVV10 single point with Bader charges (15 atoms, 100 k-points): 40 s on 4 vCPUs (Intel Xeon)."]}}